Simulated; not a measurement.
{"formula": "La3Au3Sb4", "space_group": "I-43d", "property": "vacancy", "of": {"defect": "Sb vacancy", "ends_as": "Au on Sb's site beside a vacancy of Au", "charge": 0}, "method": {"name": "r²SCAN+rVV10 supercell, relaxed in a fixed cell", "program": "dft", "known_error": "In 25 pure metals the vacancy's energy was 0.3 eV from the measured one on average and up to 1.1 eV off, and five vacancies other than O's in compounds with a gap were 0.2 to 1.1 eV too low; no alloy or metallic compound was checked, and of magnetic compounds only two oxides, whose O vacancies were 0.3 and 0.9 eV too high."}, "notes": ["It is in a supercell of 60 atoms that repeats every 10.2 Å.", "In the compound the chemical potential of Sb is at most its element's, and wherever it is lower, the vacancy costs less by as much.", "Only the neutral defect was calculated, though in a crystal with a gap a charged one may cost less.", "The values leave out spin–orbit coupling.", "The remaining notes are on the crystal's structure and ground state.", "Without spin–orbit coupling, a narrow gap in r²SCAN+rVV10 of a compound of Sb, Te, Hg or Tl can be too wide as well as too narrow.", "With spin–orbit coupling a gap in r²SCAN+rVV10 is usually too narrow, so it needn't be nearer the real one than the gap without."], "caution": "The crystal's structure or ground state is in some doubt; see the notes after the results.", "structure": {"cell": {"a": 10.158}, "sites": [["La", "12a", 0.375, 0, 0.25], ["Au", "12b", 0.875, 0, 0.25], ["Sb", "16c", 0.0846, 0.0846, 0.0846]], "relaxed_in": "r²SCAN+rVV10", "starting_structure": "a calculated one from the Materials Project"}, "values": {"formation_energy_with_its_atom_put_in_its_element_eV": 2.08, "the_same_with_no_atom_moved_eV": 3.13, "element_as": "rhombohedral Sb (space group R-3m)", "change_of_net_moment_muB": null}, "ground_state": {"method": "r²SCAN+rVV10", "program": "dft", "energy_above_hull_meV_per_atom": 0, "magnetic_order": "none"}, "notes_on_the_results": {"notes": ["Relaxing moves the nearest atoms: 3 Au by between 2.64 Å inwards and 0.06 Å outwards. One Au atom moves into the empty site and leaves its own, so the defect is an antisite beside a vacancy of Au. The distances that shorten by 0.4 Å or more, to under 3.6 Å, are 1 Au–La from 5.68 to 3.35 Å and 2 Au–Au from 4.75 to 2.83 Å.", "It has no moment in this cell, where both spins share an odd number of electrons equally, though a lone vacancy would have at least one unpaired. The crystal's gap in r²SCAN+rVV10 is 0.75 eV, and the vacancy leaves 1.0 electrons in it, about 0.4 eV above the valence band, and 1.0 empty states in it, about 0.4 eV above the valence band.", "A learned potential (PET-OMat) gave DFT its first guess. It also pushed the atoms around this vacancy to look for other minima, and the lowest that it reached in that way led DFT to the form that counts. Such a search can miss a still lower one. Also relaxed: the same site from its first guess, 0.92 eV higher (its largest move is La's 0.09 Å and its highest filled level lies about 0.5 eV above the valence band).", "The remaining notes are on the crystal's structure and ground state.", "The ground state's band edges weren't searched for again with spin–orbit coupling, so its gap with that may be too wide."]}, "run_times": {"this_property": ["The learned potential PET-OMat, relaxations of a supercell with a vacancy (59 atoms, 1 defect position): 28 s on 16 vCPUs (AMD EPYC).", "r²SCAN+rVV10 relaxation in a fixed cell, 4 runs (9 k-points): from 39 s (60 atoms, 4 steps) to 7.8 min (59 atoms, spin-polarised, 6 steps) on 16 vCPUs, summing to 11 min.", "r²SCAN+rVV10 single point, 6 runs (59 atoms): from 67 s (9 k-points) to 4.0 min (32 k-points) on 16 vCPUs, summing to 15 min.", "r²SCAN+rVV10 single point (20 atoms, 96 k-points): 32 s on 4 vCPUs (AMD EPYC).", "Together these used 7.2 vCPU-hours.", "Its runs, timed or not, include those on the perfect crystal, but not any shared ones behind its element's energy."]}}